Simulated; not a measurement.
{"material": "amorphous Si₆₃La₃₇ oxynitride with 22% N", "nominal_atomic_percent": {"La": 14.04, "N": 13.65, "O": 48.4, "Si": 23.91}, "how_its_cells_were_made": "The learned potential PET-MAD-S 1.6 cooled 6 melts of about 101 atoms (starting temperature 3700 to 4300 K) at 81 to 95 K/ps, with its pressure corrected to DFT's, to 45% of their starting temperature, and then to 300 K in a few ps. VASP, in r²SCAN+rVV10 without spin, then relaxed each glass's atoms and volume at 0 K. Springs kept the hot anions from pairing. So fast a quench leaves more disorder than a real glass has, and the composition may really crystallise or unmix.", "cell": "Number 5 of 6. One cell's values scatter about the glass's.", "atoms_in_the_cell": {"La": 14, "N": 14, "O": 50, "Si": 25}, "structure": {"method": "A learned potential's quench, last relaxed in r²SCAN+rVV10 by our DFT code.", "cubic_cell_side_angstrom": 11.224, "positions_angstrom": {"La": [[9.59, 2.53, 6.62], [7.04, 0.6, 9.89], [2.51, 0.72, 0.17], [2.36, 8.12, 1.11], [0.24, 4.69, 0.73], [1.81, 3.44, 8.76], [7.88, 6.65, 0.3], [7.5, 7.22, 7.16], [7.57, 11.06, 2.29], [0.05, 10.3, 8.63], [5.67, 10.45, 5.42], [9.51, 8.18, 3.72], [1.51, 0.03, 4.07], [4.04, 5.92, 6.63]], "N": [[4.84, 4.18, 8.21], [9.54, 8.79, 7.1], [8.97, 2.34, 10.32], [3.53, 3.97, 10.65], [7.51, 2.91, 8.01], [6.36, 3.43, 10.47], [9.17, 1.39, 4.27], [9.65, 6.11, 7.71], [0.53, 2.41, 4.49], [11.13, 0.9, 2.29], [6.51, 4.99, 6.27], [7.9, 10.02, 4.41], [4.65, 8.73, 10.08], [4.87, 2.97, 1.64]], "O": [[8.41, 4.98, 9.71], [2.18, 4.21, 1.74], [9.62, 9.8, 1.67], [1.35, 5.11, 4.71], [2.69, 1.28, 8.53], [4.71, 0.16, 10.53], [5.66, 5.56, 3.83], [0.62, 2.49, 10.88], [11.08, 4.6, 9.59], [5.33, 7.16, 7.98], [9.96, 3.36, 2.49], [6.97, 9.87, 7.3], [1.77, 6.87, 10.45], [9.34, 5.83, 2.2], [3.96, 7.5, 3.05], [9.12, 0.11, 6.53], [1.44, 10.82, 6.81], [0.77, 7.27, 3.11], [0.47, 7.78, 8.24], [5.01, 8.09, 5.42], [3.92, 9.78, 1.19], [2.11, 5.66, 8.0], [3.94, 10.31, 7.76], [7.18, 7.76, 9.63], [6.61, 10.0, 0.37], [2.22, 9.95, 9.81], [10.94, 1.49, 8.62], [3.48, 0.87, 5.93], [11.12, 7.18, 5.59], [7.88, 6.79, 4.8], [3.08, 1.03, 2.38], [5.42, 2.45, 6.3], [10.6, 10.18, 4.56], [5.57, 0.73, 3.38], [10.02, 6.66, 10.6], [5.45, 5.97, 10.3], [8.07, 4.28, 4.11], [7.48, 4.15, 1.56], [3.39, 9.79, 4.29], [4.0, 2.72, 4.1], [10.74, 0.18, 10.91], [2.73, 3.41, 6.14], [8.85, 10.64, 8.97], [7.08, 1.57, 0.95], [0.3, 3.76, 6.77], [2.93, 7.98, 8.22], [2.49, 7.39, 5.17], [1.07, 10.03, 1.31], [4.38, 5.63, 1.49], [6.43, 7.32, 1.99]], "Si": [[4.45, 1.78, 2.83], [1.79, 6.98, 8.85], [5.61, 7.41, 9.54], [1.17, 3.64, 5.41], [5.2, 6.49, 2.57], [8.55, 10.08, 7.48], [3.47, 9.3, 8.99], [4.97, 4.37, 9.86], [2.82, 0.24, 7.34], [3.72, 8.26, 4.48], [10.49, 2.01, 3.37], [7.9, 3.42, 9.6], [3.66, 4.18, 1.1], [9.22, 11.02, 4.86], [8.71, 4.41, 2.63], [1.11, 6.71, 4.58], [10.85, 10.81, 1.3], [3.95, 2.42, 5.65], [7.03, 5.4, 4.75], [10.52, 1.75, 10.2], [6.42, 3.03, 0.9], [9.89, 5.66, 9.31], [10.52, 7.42, 7.15], [6.15, 3.65, 7.26], [5.03, 9.95, 0.04]]}}, "density": {"method": "The volume that VASP's r²SCAN+rVV10 gave after the learned potential's quench.", "known_error": "It was 4% from the measured density (root mean square) in 45 oxide glasses and dense films.", "g_per_cm3": 4.28}, "thermal_conductivity": {"method": "Calculated by the harmonic theory of Allen and Feldman, in r²SCAN+rVV10 without spin, by our plane-wave PAW DFT code. That relaxed the cell's atoms again at its volume, to 0.003 eV/Å, and found its force constants by perturbation theory, at 500 eV and Γ. They were interpolated to 4×4×4 wavevectors, with the long-ranged forces of the Born charges. A mode's diffusivity sums its couplings to the others by the heat flux, and we gave that sum's delta function a Gaussian's standard deviation of 1.3 meV, which is four spacings of the lower half of the modes. The modes have Bose–Einstein statistics, and the structure is frozen at every temperature. Anharmonicity, the long free paths of sound waves, any electrons' heat and a film's interfaces are left out.", "known_error": "It usually reads low, and it failed its check on films. For about 55 bulk oxide glasses at room temperature, it gave a median 0.8 of the measured value, and 0.65 to 1.1 for eight in ten. About a quarter of those were measured as diffusivities, which we multiplied by our own heat capacities. For 19 oxide and nitride films the median was 0.8 too, but that range was 0.5 to 1.6, and it predicted the changes between one laboratory's films no better than assuming none. In–Zn and In–Ga–Zn oxides read 0.45 to 0.75, and no oxide of Hf or Zr could be checked. Other temperatures are nearly unchecked, and the cold values can be much lower still, as Si₃N₄'s was at 100 K.", "at_300_k_w_per_m_k": 0.685, "along_x_y_and_z_at_300_k_w_per_m_k": [0.691, 0.651, 0.712], "by_temperature_w_per_m_k": {"100 K": 0.347, "150 K": 0.475, "200 K": 0.568, "250 K": 0.635, "300 K": 0.685, "400 K": 0.752, "500 K": 0.793, "600 K": 0.819}}, "dielectric_response": {"method": "Perturbation theory in r²SCAN+rVV10 by our DFT code, on a shifted 2×2×2 mesh, with the ions' part from the harmonic modes at Γ. One soft mode can dominate that part in a cell.", "known_error": "These weren't themselves checked against measurements. In 356 oxide cells both constants were a median 2% above those of a method in VASP, whose static constant erred by about 25% against measured oxides. That one was 1.6 to 1.8 times too high for five of nine films with much La or Zr, and only 0.4 to 0.6 of the four highest measured constants, those of Nb₂O₅, SrTa₂O₆, LaLuO₃ and a bismuth borate.", "electronic_dielectric_constant": 3.43, "static_dielectric_constant": 13.5, "mean_born_charges_e": {"La": 4.01, "N": -2.41, "O": -2.06, "Si": 3.22}}, "run_times": ["r²SCAN+rVV10 relaxation, perturbation theory with a field and Allen–Feldman sums in our DFT code (103 atoms): 537 s on 16 vCPUs (AMD EPYC)."]}